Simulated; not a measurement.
{"formula": "Fe2PaVO8", "space_group": "I-4m2", "property": "relaxed structure and formation energy", "method": {"name": "r²SCAN+U (U = 2.5 eV on Fe and 1 eV on V)", "program": "dft", "known_error": "On oxides and halides with a U in our tests, it missed measured formation enthalpies by 0.03 eV per atom and volumes by 1% on average."}, "notes": ["A learned potential took the relaxation's first steps, and DFT finished it. No distortion of lower symmetry was looked for, except any that an order of spins or orbitals brings, so the crystal may be unstable against one.", "The values with spin–orbit coupling rest on a further run, with no atom moved and the spins started along c. All the others leave it out. With Pa to Cm we haven't tested the coupling's effect on the formation energy against measurement, and it can differ much between functionals and between programs.", "The hull is built from a list of measured and predicted phases of these elements, in the same method. Most of those were relaxed by a learned potential and then loosely by DFT, which in a few left the potential's cell as it was.", "The energies of the metals with a U, and of O₂, F₂ and Cl₂, each have a shift that is fitted to measured formation enthalpies.", "A label such as Fe1 counts that element's sites, in the structure's order.", "The formation energy is relative to Fe's fitted energy, tetragonal Pa, V's fitted energy and O₂'s fitted energy.", "Our list of phases has no other structure of this formula, so none was compared.", "Few compounds of Pa have been made, so a missing competing phase is likelier than usual.", "Protactinium has no stable isotope, so this crystal is radioactive.", "Its gap is called direct or indirect in the zone of the magnetic cell, which is 4 times as large as the crystal's primitive cell and folds its bands.", "In our tests on oxides, the gap in r²SCAN with a U missed measured ones by 0.5 eV on average, and was about as often too wide as too narrow.", "With spin–orbit coupling a gap in r²SCAN+U is usually too narrow, so it needn't be nearer the real one than the gap without.", "r²SCAN+U can choose the wrong magnetic order, or give one to a crystal that really has none."], "caution": "Some of these results are doubtful; see the notes after them.", "values": {"formation_energy_eV_per_atom": -2.239, "energy_above_hull_meV_per_atom": 305, "band_gap_eV": 0.97, "gap_is_direct": false, "least_direct_gap_eV": 1.03, "density_g_per_cm3": 6.02, "volume_Å3_per_atom": 11.98, "magnetic_order": "antiferromagnetic", "kind_of_order_is_decided_in_this_method": true, "net_moment_μB_per_formula_unit": 0.0, "formation_energy_with_spin_orbit_eV_per_atom": -2.249, "band_gap_with_spin_orbit_eV": 0.78, "dimensions_of_bonding": 3, "is_polar": false, "nearest_neighbours_Å": {"Fe–O": 1.83, "V–O": 1.88, "Pa–O": 2.08}, "neighbours": {"Fe1": "4 O at 1.89 Å [FeO₄ tetrahedron, angles 100 to 115°]", "Fe2": "4 O at 1.83 Å [FeO₄, with angles of 83 and 124°]", "Pa": "8 O (4 at 2.08 and 4 at 2.59 Å)", "V": "8 O (4 at 1.88 and 4 at 2.34 Å)", "O1": "1 V at 1.88 Å, 1 Fe at 1.89 Å (V–O–Fe 154°) and 1 Pa at 2.59 Å", "O2": "1 Fe at 1.83 Å, 1 Pa at 2.08 Å and 1 V at 2.34 Å"}, "shortest_distances_of_other_pairs_Å": {"Fe–Pa": 3.37, "Fe–V": 3.37, "Fe–Fe": 3.68, "Pa–V": 3.68}, "lowest_mixture_of_other_formulas": [{"formula": "Fe2V4O13", "space_group": "P2_1/c", "share_of_atoms": 0.396, "formation_energy_eV_per_atom": -2.169, "structure_is_from": "the Materials Project"}, {"formula": "Fe2O3", "space_group": "R-3c", "share_of_atoms": 0.312, "formation_energy_eV_per_atom": -1.703, "structure_is_from": "the Materials Project"}, {"formula": "Pa2O5", "space_group": "R-3m", "share_of_atoms": 0.292, "formation_energy_eV_per_atom": -3.954, "structure_is_from": "our own calculations"}], "energy_above_that_mixture_meV_per_atom": 305}, "structure": {"cell": {"a": 6.535, "c": 6.734}, "sites": [["Fe", "2a", 0, 0, 0], ["Fe", "2c", 0, 0.5, 0.25], ["Pa", "2b", 0, 0, 0.5], ["V", "2d", 0, 0.5, 0.75], ["O", "8i", 0.2213, 0, 0.181], ["O", "8i", 0.314, 0, 0.5463]], "relaxed_in": "r²SCAN+U (U = 2.5 eV on Fe and 1 eV on V)", "before_relaxation": {"source": "a calculated one from the Alexandria database", "space_group": "I-4m2", "cell": {"a": 6.613, "c": 6.786}, "sites": [["Fe", "2a", 0, 0, 0], ["Fe", "2c", 0, 0.5, 0.25], ["Pa", "2b", 0, 0, 0.5], ["V", "2d", 0, 0.5, 0.75], ["O", "8i", 0.2185, 0, 0.1834], ["O", "8i", 0.3137, 0, 0.5455]]}}, "notes_on_the_results": {"notes": ["Through its 4 O, Fe1 shares edges with 2 Pa, and corners with 4 V. Through its 4 O, Fe2 shares edges with 2 V, and corners with 4 Pa. Through its 8 O, Pa shares edges with 2 Fe and 4 V, and corners with 4 Fe. Through its 8 O, V shares edges with 2 Fe and 4 Pa, and corners with 4 Fe.", "Occupations of the d shells' natural orbitals, out of 1 for each spin, with U = 2.5 eV on Fe and 1 eV on V: Fe1, majority 0.99 × 3, 0.98 × 2 and minority 0.21 × 3, 0.14, 0.13; Fe2, majority 1.00, 0.99, 0.98 × 3 and minority 0.26 × 2, 0.14, 0.13, 0.12; V, majority 0.36, 0.34, 0.30, 0.28 × 2 and minority 0.36, 0.29 × 2, 0.28, 0.27.", "Its band edges weren't searched for again with spin–orbit coupling, so its gap with that may be too wide."]}, "run_times": {"relaxation_and_ground_state": ["The learned potential PET-OMat, first guess at the structure, which DFT may not use (12 atoms): 10 s on 4 vCPUs (AMD EPYC).", "r²SCAN+U single point, 12 runs: from 21 s (12 atoms, 5×5×5 k-mesh, light settings) to 97 s (24 atoms, 48 k-points, spin-polarised, light settings) on 4 vCPUs (Intel Xeon), summing to 10 min.", "r²SCAN+U single point, 8 runs (spin-polarised): from 13 s (24 atoms, 64 k-points, light settings) to 2.5 min (48 atoms, 4×4×4 k-mesh) on 16 vCPUs (Intel Xeon), summing to 8.3 min.", "r²SCAN+U relaxation, 2 runs (12 atoms, spin-polarised): 82 s (256 k-points, 7 steps) and 96 s (5×5×5 k-mesh, 9 steps) on 16 vCPUs (Intel Xeon).", "r²SCAN+U single point with band energies, 3 runs (48 atoms, spin-polarised): from 2.8 min (3×3×3 k-mesh, bands at 10 k-points) to 8.9 min (4×4×4 k-mesh, bands at 63 k-points) on 16 vCPUs (Intel Xeon), summing to 17 min.", "r²SCAN+U+SOC single point with band energies (48 atoms, 3×3×3 k-mesh, bands at 10 k-points): 18 min on 16 vCPUs (Intel Xeon).", "Together these used 13 vCPU-hours."]}}